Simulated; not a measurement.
{"formula": "YMgCuP2", "space_group": "P3m1", "property": "piezoelectric response", "method": {"name": "r²SCAN, from the Berry phases and stresses of strained cells, the Born charges and the vibrations at Γ, at 0 K", "program": "dft", "known_error": "In our tests of r²SCAN on three crystals like wurtzite, d₃₃ was 2 to 20% from the measured one, and a soft crystal's coefficients, or those whose electrons' and atoms' parts largely cancel, can be much further off."}, "notes": ["The coefficients are the independent ones of one domain, in Voigt's notation, with x along a and y in the plane of a and b. e is for a held strain, and d for a free crystal. Both change sign in the inverted crystal."], "caution": "The crystal's structure or ground state is in some doubt; see the notes after the results.", "structure": {"cell": {"a": 4.022, "c": 6.752}, "sites": [["Y", "1a", 0, 0, 0], ["Mg", "1b", "1/3", "2/3", 0.3996], ["Cu", "1c", "2/3", "1/3", 0.6759], ["P", "1b", "1/3", "2/3", 0.767], ["P", "1c", "2/3", "1/3", 0.2575]], "relaxed_in": "r²SCAN", "starting_structure": "a calculated one, made by putting other elements into a structure from the Materials Project or the Crystallography Open Database and relaxing it with the learned potential PET-OMat"}, "values": {"largest_longitudinal_e_C_per_m2": 2.64, "largest_longitudinal_d_pC_per_N": 40.8, "largest_shear_d_pC_per_N": 41.6, "size_of_hydrostatic_d_pC_per_N": 22.0, "largest_longitudinal_g_mV_m_per_N": 127, "largest_thickness_coupling_k2_percent": 27.8, "largest_shear_thickness_coupling_k2_percent": 23.4, "largest_clamped_film_e31f_C_per_m2": 1.63, "largest_harvesting_figure_GPa": 13.3, "e_C_per_m2": {"e15": -0.42, "e22": 0.38, "e31": -0.18, "e33": 2.64}, "d_pC_per_N": {"d15": -8.0, "d22": 2.6, "d31": -9.4, "d33": 40.8}, "elastic_constants_GPa": {"C11": 177, "C12": 48.0, "C13": 47.4, "C33": 86.6, "C44": 48.9, "C14": 5.7}}, "ground_state": {"method": "r²SCAN", "program": "dft", "energy_above_hull_meV_per_atom": 0, "magnetic_order": "none"}, "notes_on_the_results": {"notes": ["The longitudinal e is largest in size along c, at +2.64 C/m². Of that, +0.24 comes from the electrons with the atoms held, and +2.40 from the atoms' shifts, to which the vibration at 93 cm⁻¹ (70% Cu and 20% P, by kinetic energy) gives +1.48.", "A plate's most nearly longitudinal thickness vibration has a coupling k² of up to 27.8%, with the plate's normal along c. Along it, the static permittivity with the cell held is 23.6, and the stiffness against stretching is 87 GPa. A shear thickness vibration's k² is up to 23.4%, with the normal along (x, y, z) = (0.00, −0.55, 0.84). Its motion is along (x, y, z) = (0.00, 0.69, 0.72), with an e of 1.51 C/m² in size and a stiffness at zero field of 37.8 GPa. The static permittivity along that normal is 22.3.", "In a film that its substrate holds in the plane, the transverse coefficient e₃₁,f, which is the charge on its faces for a stretch in the plane, is up to 1.63 C/m² in size, with the film's normal along c. With that normal, e₃₁,f is −1.63 C/m² for any stretch in the plane. Of the −1.63, −0.01 comes from the electrons with the atoms held, and −1.62 from the atoms' shifts. The harvesting figure e₃₁,f²/ε is up to 13.3 GPa, with the normal along (x, y, z) = (0.00, 0.79, 0.61), where e₃₁,f is 1.62 C/m² in size and the film's relative permittivity is 22.2.", "In size, the largest longitudinal d is 40.8 pC/N, along c. The largest voltage coefficient g of a plate with electrodes on its faces, which is d over the free crystal's permittivity, both along its normal, is 127 mV m/N, along c. The largest shear coefficient of any cut is 41.6 pC/N in size, with the field along (x, y, z) = (0.00, −0.57, 0.82), and the shear in a plane that contains the field. The hydrostatic coefficient, which is the polarisation that an equal pressure on all sides gives, is 22.0 pC/N in size. For a field along the polar axis, in whichever sense gives the larger result, the least of the three principal strain coefficients is −9.4 pC/N.", "The remaining notes are on the crystal's structure and ground state.", "In r²SCAN, a gap as narrow as this crystal's is often half the real one, or less."]}, "run_times": {"this_property": ["r²SCAN DFPT Γ-point phonons, permittivity and Born charges with their ground state (5 atoms, 288 k-points, 1,125-point k-mesh for the density and further k-points of its own for the field's response): 37 s on 16 vCPUs (AMD EPYC).", "r²SCAN single point with Berry-phase polarisation, 5 runs (5 atoms, 320 k-points): 8 to 15 s each on 4 vCPUs (AMD EPYC), summing to 62 s.", "Together these used 14 vCPU-minutes."]}}